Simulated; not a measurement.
{"formula": "BaCu2Se2", "space_group": "Pnma", "property": "point defect", "of": {"defect": "Mg on Cu's site", "site": ["Cu", "4c", 0.0555, 0.25, 0.8885]}, "method": {"name": "HSE06 supercell at one k-point, with the atoms held where r²SCAN left them after a search in PBEsol, and corrected for its size", "program": "VASP 6.6.1, with our DFT code for the band gap and the permittivities, and pydefect 0.10.1 for the correction"}, "notes": ["Charges from +1 to −1 were calculated, in a supercell of 60 atoms whose images lie 9.6 Å apart. There, at one mean-value k-point, away from Γ, VASP relaxed eleven defect structures with PBEsol, and then, with r²SCAN, the best at each charge that the defect held. A relaxation stops, often at its first step in the second functional, once it is predicted to gain under 4 meV more in the first or 8 meV in the second, and that gain is counted. One that runs out of steps may have up to 50 meV left. The size correction (after Kumagai and Oba) uses a static permittivity of 15.8 to 17.5 by axis. Of two sites it is on the one that is lowest at a charge of +1, by 0.13 eV in PBEsol. Its other charges were started only there, and on another site its levels may differ.", "Only the nearest neighbours are listed, so longer bonds may be left out.", "A shallow level's depth isn't the hybrid's own, since the model takes its mass and permittivity from the study in r²SCAN.", "The remaining notes are on the crystal's structure and ground state.", "r²SCAN puts Cu's and Ag's filled d levels too high, so such a compound's gap is typically 0.6 to 1.1 eV too narrow, and can close."], "caution": "Some of these results are doubtful; see the notes after them.", "values": {"host_band_gap_eV": 1.69, "stable_charges": [1, 0], "further_charges_may_be_stable": true, "transition_levels": [{"charges": "+1/0", "above_valence_band_eV": 1.68, "below_conduction_band_eV": 0.01, "kind": "shallow donor"}]}, "structure": {"cell": {"a": 9.576, "b": 4.198, "c": 10.783}, "sites": [["Ba", "4c", 0.2414, 0.25, 0.1772], ["Cu", "4c", 0.0555, 0.25, 0.8885], ["Cu", "4c", 0.0783, 0.25, 0.4572], ["Se", "4c", 0.341, 0.25, 0.4608], ["Se", "4c", 0.4788, 0.25, 0.8309]], "relaxed_in": "r²SCAN", "starting_structure": "a measured one from the Crystallography Open Database"}, "ground_state": {"method": "r²SCAN", "program": "our DFT code", "energy_above_hull_meV_per_atom": 1, "magnetic_order": "none"}, "notes_on_the_results": {"notes": ["VASP then ran HSE06 on two of the defect's structures and on the perfect cell, with the atoms held. Those are the states that were stable in r²SCAN or might become so, and the hybrid hasn't tested any other charge. The valence-band top is the perfect cell's highest level, moved by r²SCAN's step from its k-point to the true top, and the gap of 1.7 eV is HSE06's by our DFT code.", "As the Fermi level rises through the gap, the defect's charge goes from +1 to 0. (+1/0) is shallow: no deeper state of its electron was found, and a hydrogen-like model with a calculated band mass of 0.25 free-electron masses binds it by roughly 0.012 eV. No negative state was found to be stable in the gap.", "Counting from the valence-band top, the study from r²SCAN's energies, in the same gap, has (+1/0) shallow, about 0.012 eV from the conduction-band bottom by a hydrogen-like model.", "At a charge of +1, it has 4 Se at 2.51 to 2.56 Å, where Cu had 4 Se at 2.45 to 2.62 Å.", "In HSE06 some of the charge is in a band at a charge of 0, so that state is left out.", "At a charge of −1 the extra electrons spread widely from each of the search's usual starting structures that settled in PBEsol, whose conduction band lies too low. So four distorted starting structures were relaxed again at a k-point where that band lies 0.55 eV higher. None gave a settled structure with those electrons localised in the gap. A DX centre isn't ruled out.", "These further numbers aren't settled. A state at a charge of 0 isn't counted, since some of the charge is in a band. If it is counted, then by HSE06's own states, at +1 and 0, (+1/0) lies 0.17 eV inside the conduction band. The energy of so spread an electron depends on the cell. At its one k-point, the perfect crystal's lowest empty level lies 0.40 eV above the conduction-band bottom, and the electron gains up to 0.10 eV by exchange with itself.", "The remaining notes are on the crystal's structure and ground state.", "An estimate puts this formula's other structure higher. It rests on a stored DFT result in our DFT code's r²SCAN+D3, shifted by a fit to the scale of our DFT code's r²SCAN. Only the shift depends on a structure that a learned potential relaxed."], "on_the_method": {"known_error": "Twenty donors' levels were 0.13 eV from measured ones on average, but the eight deeper than 0.1 eV were 0.3 off and the worst 1.2."}}, "run_times": {"this_property": ["Our DFT code, r²SCAN single point (20 atoms, 24 k-points): 17 s on 4 vCPUs (AMD EPYC).", "Our DFT code, HSE06 single point (20 atoms, 63 k-points): 2.5 min on 32 vCPUs (AMD EPYC).", "Our DFT code, r²SCAN single point with band energies (20 atoms, 63 k-points, bands at 4 k-points): 33 s on 4 vCPUs (AMD EPYC).", "Our DFT code, r²SCAN DFPT Γ-point phonons, permittivity and Born charges with their ground state (20 atoms, 60 k-points, 220-point k-mesh for the density and further k-points of its own for the field's response): 11 min on 16 vCPUs (AMD EPYC).", "pydefect, finite-size charge corrections, 11 runs: 2 to 4 s each on 4 vCPUs, summing to 29 s.", "Its runs, timed or not, include those on the perfect crystal, and the semilocal search for the defect's structures."]}}